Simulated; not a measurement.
{"formula": "KNa3Al4Si4O16", "space_group": "P6_3", "property": "orbital make-up of the electronic states", "method": {"name": "r²SCAN, with Löwdin's projections of the states", "program": "our DFT code", "known_error": "In our tests on 61 crystals, our DFT code and VASP agreed within 0.05 eV on a centre and 1 point on a share nine times in ten, but another choice of orbitals often changes a share by 10 to 60% of itself, and typically moves a centre by 0.1 eV, or by 0.3 for an early metal's d and 0.7 for a metal's p."}, "notes": ["Our DFT code projects the states on free atoms' orbitals, made orthogonal by Löwdin's method, and our own script averages over energy, so counts and shares are approximate.", "A shell's centre is the mean energy of the middle 80% of its filled states, over all its element's atoms, and its marks are the means around their 10% and 90% points. Its count includes its share of the bonds, so a formally empty shell has one too.", "What a shell has below the lowest energy that is counted, as in the 2s bands of N, O and F, is left out, so its count can be short.", "Energies are from the valence-band top, and states are counted down to −12 eV, or −17 for K 3p. A shell may have gaps between its marks, so its centre is a mean and needn't be a level. Weight in a distant band can pull a mark far out, and the centre too.", "The shares of the highest filled and the lowest empty state are means over any states that are degenerate with them. Those within 0.3 eV can differ, since a flatter band nearby can outweigh that state.", "The remaining notes are on the crystal's structure and ground state.", "The gap in r²SCAN is typically 20 to 30% too narrow, by our tests."], "caution": "Some of these results are doubtful; see the notes after them.", "structure": {"cell": {"a": 9.956, "c": 8.391}, "sites": [["K", "2a", 0, 0, 0.0027], ["Na", "6c", 0.0046, 0.4472, 0.4961], ["Al", "2b", "1/3", "2/3", 0.2979], ["Al", "6c", 0.0881, 0.3313, 0.8092], ["Si", "2b", "1/3", "2/3", 0.6951], ["Si", "6c", 0.0888, 0.3322, 0.1806], ["O", "2b", "1/3", "2/3", 0.5034], ["O", "6c", 0.0149, 0.309, 0.0029], ["O", "6c", 0.0443, 0.7794, 0.8066], ["O", "6c", 0.0617, 0.7772, 0.1752], ["O", "6c", 0.1575, 0.5112, 0.2335], ["O", "6c", 0.1687, 0.5256, 0.7578]], "relaxed_in": "r²SCAN", "starting_structure": "a calculated one from the Materials Project"}, "values": {"filled_shells": {"K 3p": {"electrons_per_atom": 6.0, "centre_eV": -11.44, "lower_mark_eV": -11.5, "upper_mark_eV": -11.4}, "Al 3p": {"electrons_per_atom": 0.7, "centre_eV": -3.4, "lower_mark_eV": -5.5, "upper_mark_eV": -1.3}, "Si 3p": {"electrons_per_atom": 0.9, "centre_eV": -3.85, "lower_mark_eV": -5.1, "upper_mark_eV": -1.8}, "O 2p": {"electrons_per_atom": 5.2, "centre_eV": -2.21, "lower_mark_eV": -5.3, "upper_mark_eV": -0.4}}, "shares_within_0.3_eV_of_the_valence_band_top_percent": {"O 2p": 98, "the rest": 1}, "shares_within_0.3_eV_of_the_conduction_band_bottom_percent": {"O 2p": 2, "Al 3p": 2, "Si 3p": 1, "the rest": 96}, "shares_of_the_highest_filled_state_percent": {"O 2p": 98, "the rest": 1}, "shares_of_the_lowest_empty_state_percent": {"Al 3p": 1, "the rest": 99}}, "ground_state": {"method": "r²SCAN", "program": "our DFT code", "energy_above_hull_meV_per_atom": 0, "magnetic_order": "none"}, "notes_on_the_results": {"notes": ["The highest energy at which K 3p holds most of the states is −11.40 eV, and the next band begins 4.05 eV above that.", "The rest of the states lies in shells that aren't named, such as most elements' outer s, or in no orbital, as between the atoms. At the conduction-band bottom it is so large that the named shells are a poor description. Most metals' empty p shells aren't projected on, so their neighbours' counts and shares take in part of that weight."]}, "run_times": {"this_property": ["Our DFT code, r²SCAN single point with density of states (56 atoms, 3×3×3 k-mesh, 7×7×7 k-mesh for the density of states): 95 s on 16 vCPUs (AMD EPYC)."]}}